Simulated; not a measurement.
{"formula": "YTaRu2", "space_group": "P4/mmm", "property": "Bader charges", "method": {"name": "r²SCAN, with Bader's analysis of the density", "program": "our DFT code", "known_error": "In our tests on over 100 crystals, our DFT code's and VASP's mean charges of an element differed by 0.01 e in the median, and by about 0.3 e at most, in perchlorates, where our DFT code's match a calculation with all the electrons."}, "notes": ["A Bader charge is not an oxidation state: in a salt it's usually smaller, and in an alloy it also counts how the atoms share the space.", "Our own script averages the atoms' charges, and gives any maximum of the density on a bond between two like atoms of a non-metal or metalloid to those atoms.", "Electrons between the atoms, as in an electride, count as an atom's unless the density has a maximum there.", "The values leave out spin–orbit coupling."], "values": {"mean_charges_e": {"Y": 1.5, "Ta": 1.32, "Ru": -1.41}, "mean_basin_volumes_Å3": {"Y": 14.1, "Ta": 13.6, "Ru": 21.3}}, "structure": {"cell": {"a": 3.218, "c": 6.79}, "sites": [["Y", "1a", 0, 0, 0], ["Ta", "1b", 0, 0, 0.5], ["Ru", "2h", 0.5, 0.5, 0.2815]], "relaxed_in": "r²SCAN", "starting_structure": "a calculated one from the Open Quantum Materials Database"}, "ground_state": {"method": "r²SCAN", "program": "our DFT code", "energy_above_hull_meV_per_atom": 0, "magnetic_order": "none"}, "run_times": {"this_property": ["Our DFT code, r²SCAN single point with Bader charges (4 atoms, 3,072 k-points): 21 s on 4 vCPUs (AMD EPYC)."]}}